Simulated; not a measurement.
{"formula": "Zr2Pt2GaBi", "space_group": "I-42d", "property": "surface energy and band edges", "of": {"face": "(0 0 1)", "termination": "half a plane of Pt, with Zr2GaBi at 1.58 Å beneath it as cut"}, "method": {"name": "r²SCAN on a slab, with HSE06 for the band edges that are marked so", "program": "dft", "known_error": "In our tests on ten faces, ionisation energies were on average 0.4 eV off in HSE06 and 0.8 in r²SCAN, and up to 1.1 and 1.7 too low (MgO), and seven faces' affinities 0.3 and 0.4 eV off on average, and up to 0.9 and 1.2; the surface energy is untested."}, "notes": ["The band edges given are the crystal's own.", "The surface stress is rough: in our test on one face of a metal, it went from 0.8 to 1.9 N/m with the mesh and the thickness.", "The cut leaves half of one plane on each side, and a face that ends in a whole plane can have very different values.", "The slab is bare and stoichiometric. A learned potential (PET-OMat) chose its cut and starting positions, from which r²SCAN relaxed it, with its middle held. A reconstruction may have been missed.", "The remaining notes are on the crystal's structure and ground state.", "In an intermetallic compound, boride, carbide or silicide of a transition metal, the gap in r²SCAN can be too wide as well as too narrow.", "With spin–orbit coupling a gap in r²SCAN is usually too narrow, so it needn't be nearer the real one than the gap without."], "caution": "Some of these results are doubtful; see the notes after them.", "structure": {"cell": {"a": 6.359, "c": 12.672}, "sites": [["Zr", "8c", 0, 0, 0.2442], ["Pt", "8d", 0.2343, 0.25, 0.125], ["Ga", "4a", 0, 0, 0], ["Bi", "4b", 0, 0, 0.5]], "relaxed_in": "r²SCAN", "starting_structure": "a calculated one from the Open Quantum Materials Database", "slab": {"atoms": 36, "thickness_A": 19.0, "surface_cell": {"a": 6.36, "b": 6.36, "gamma": 90.0}}}, "values": {"surface_energy_J_per_m2": 1.81, "ionisation_energy_eV": 4.62, "electron_affinity_eV": 3.53, "ionisation_energy_hse06_eV": 4.69, "electron_affinity_hse06_eV": 3.43, "work_function_eV": 3.87, "gap_at_face_eV": 0.0, "tensile_surface_stress_averaged_over_directions_N_per_m": 1.6, "outer_atoms_move_out_from_slab_middle_A": {"Pt": -0.43}}, "ground_state": {"method": "r²SCAN", "program": "dft", "energy_above_hull_meV_per_atom": 0, "magnetic_order": "none"}, "notes_on_the_results": {"notes": ["The face has states of its own at the Fermi level. Moments or a larger reconstruction could open a gap and lower the energy.", "HSE06 was run on a mesh that is coarse for a slab with no gap, so its band edges are less sure.", "The cut breaks 9.9 Zr–Pt (2.65 to 2.85 Å), 4.9 Pt–Bi (2.81 Å), 4.9 Pt–Ga (2.69 Å), 4.9 Zr–Bi (3.24 Å) and 4.9 Zr–Ga (3.09 Å) bonds per nm², for the two new faces together.", "The values leave out spin–orbit coupling, which takes the crystal's gap from 1.08 to 0.94 eV, and can move both band edges.", "Another cut of this face gives 1.9 J/m², as the mean of its two sides."]}, "run_times": {"this_property": ["The learned potential PET-OMat, first guess at the structure, which DFT may not use (12 atoms): 7 s on 4 vCPUs (Intel Xeon).", "The learned potential PET-OMat, screening and relaxations of candidate slabs, 3 runs (at most 128 atoms): from 49 s (1 face) to 5.5 min (12 faces) on 16 vCPUs (AMD EPYC), summing to 7.3 min.", "r²SCAN single point, 19 runs: from 26 s (48 atoms, 6 k-points, cell with vacuum) to 4.1 min (36 atoms, 81 k-points, cell with vacuum) on 16 vCPUs, summing to 26 min.", "r²SCAN single point, 9 runs: from 17 s (12 atoms, 4×4×4 k-mesh) to 1.9 min (24 atoms, 60 k-points) on 4 vCPUs (Intel Xeon), summing to 7.9 min.", "r²SCAN relaxation in a fixed cell, 12 runs (cell with vacuum): from 24 s (24 atoms, 9 k-points, 5 steps) to 6.1 min (60 atoms, 25 k-points, 4 steps) on 16 vCPUs, summing to 17 min.", "HSE06 single point with band energies (12 atoms, 75 k-points, bands at 1 k-point): 47 s on 16 vCPUs (Intel Xeon).", "r²SCAN single point with band energies, 2 runs (12 atoms, bands at 1 k-point): 13 s (32 k-points) and 17 s (75 k-points) on 4 vCPUs (Intel Xeon).", "r²SCAN single point with band energies, 3 runs (cell with vacuum): from 1.7 min (36 atoms, 25 k-points, bands at 16 k-points) to 2.9 min (72 atoms, 10 k-points, bands at 14 k-points) on 16 vCPUs (Intel Xeon), summing to 6.5 min.", "HSE06 single point, 5 runs (cell with vacuum): from 92 s (24 atoms, 9 k-points) to 9.9 min (48 atoms, 6 k-points) on 16 vCPUs (Intel Xeon), summing to 20 min.", "Together these used 21 vCPU-hours.", "These runs were for 5 cuts of its faces together."]}}